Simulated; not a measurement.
{"formula": "Ba3B6O11(OH)2", "space_group": "Pc", "property": "dielectric response", "method": {"name": "r²SCAN perturbation theory, at 0 K", "program": "dft"}, "notes": ["Harmonic stretches of bonds to H lie several per cent above the real ones.", "Any group that turns in the real crystal, and would add to the static permittivity, is held here in one orientation.", "The indices and the reflectance, at normal incidence, hold well below the gap and above the vibrations, and the polarisability is by Clausius and Mossotti's relation. A single permittivity is a mean over directions, and the single index and the reflectance follow from the mean electronic permittivity. The principal indices are listed lowest first, and the birefringence is their spread.", "Tensors have x along a and y in the plane of a and b, and a Born tensor is that of the atom at its site's listed position, with a row for each direction of the field. An element's sites are numbered in the structure's order.", "The listed frequencies are harmonic, at Γ and transverse, with each degenerate set given once. Stability away from Γ wasn't calculated.", "The static permittivity is for a cell that keeps its shape, so it leaves out any part from a piezoelectric strain.", "The remaining notes are on the crystal's structure and ground state.", "The gap in r²SCAN is typically 20 to 30% too narrow, by our tests."], "values": {"static_permittivity": 8.97, "electronic_permittivity": 2.83, "ionic_permittivity": 6.14, "refractive_index": 1.68, "principal_refractive_indices": [1.674, 1.684, 1.687], "birefringence": 0.013, "reflectance_below_the_gap": 0.065, "electronic_polarisability_Å3_per_formula_unit": 25.1, "static_permittivity_tensor": [[9.89, 0, -0.24], [0, 8.86, 0], [-0.24, 0, 8.15]], "electronic_permittivity_tensor": [[2.83, 0, 0.02], [0, 2.83, 0], [0.02, 0, 2.81]], "born_charges_e": [{"site": "Ba1", "mean": 2.71, "tensor": [[2.7, 0.07, 0.09], [0.11, 2.88, -0.2], [0.15, -0.25, 2.55]]}, {"site": "Ba2", "mean": 2.66, "tensor": [[2.68, 0.02, -0.02], [-0.01, 2.56, -0.05], [-0.04, -0.17, 2.74]]}, {"site": "Ba3", "mean": 2.67, "tensor": [[2.54, 0.02, 0], [0.04, 2.62, 0.06], [-0.05, 0.13, 2.86]]}, {"site": "H1", "mean": 0.66, "tensor": [[0.54, 0.1, 0.42], [0.16, 0.46, 0.38], [0.39, 0.27, 0.99]]}, {"site": "H2", "mean": 0.58, "tensor": [[0.33, -0.13, -0.11], [-0.11, 0.63, 0.37], [-0.09, 0.36, 0.77]]}, {"site": "B1", "mean": 2.06, "tensor": [[1.96, 0.63, -0.82], [0.49, 2.04, 0.89], [-0.85, 0.97, 2.18]]}, {"site": "B2", "mean": 2.41, "tensor": [[2.61, -0.14, 0.08], [-0.15, 2.4, -0.12], [0.09, -0.11, 2.23]]}, {"site": "B3", "mean": 2.06, "tensor": [[1.96, -0.17, 0.95], [-0.13, 3.01, 0.09], [0.88, 0.04, 1.21]]}, {"site": "B4", "mean": 2.43, "tensor": [[2.64, 0.14, 0.01], [0.13, 2.35, 0.06], [0.04, 0.06, 2.28]]}, {"site": "B5", "mean": 2.46, "tensor": [[2.48, 0.04, -0.04], [0.08, 2.41, 0.07], [0.09, 0, 2.49]]}, {"site": "B6", "mean": 2.41, "tensor": [[2.69, -0.04, -0.11], [0.01, 2.22, -0.11], [-0.1, -0.07, 2.31]]}, {"site": "O1", "mean": -1.72, "tensor": [[-1.87, -0.06, 0.69], [-0.01, -1.33, -0.29], [0.68, -0.3, -1.97]]}, {"site": "O2", "mean": -1.84, "tensor": [[-2.39, -0.37, 0.16], [-0.36, -1.71, 0.1], [0.13, 0.09, -1.41]]}, {"site": "O3", "mean": -1.83, "tensor": [[-1.47, 0.13, -0.02], [0.14, -1.85, -0.6], [-0.02, -0.72, -2.18]]}, {"site": "O4", "mean": -1.77, "tensor": [[-1.57, -0.48, -0.09], [-0.4, -2.03, -0.43], [-0.09, -0.5, -1.72]]}, {"site": "O5", "mean": -1.78, "tensor": [[-1.72, 0.48, -0.39], [0.5, -2.2, 0.2], [-0.36, 0.19, -1.42]]}, {"site": "O6", "mean": -1.84, "tensor": [[-2.42, -0.04, -0.39], [-0.06, -1.44, 0.01], [-0.36, 0.04, -1.67]]}, {"site": "O7", "mean": -1.82, "tensor": [[-1.36, -0.18, -0.13], [-0.2, -2.48, 0.12], [-0.12, 0.09, -1.61]]}, {"site": "O8", "mean": -1.75, "tensor": [[-1.68, -0.38, -0.4], [-0.4, -2.22, -0.27], [-0.35, -0.18, -1.34]]}, {"site": "O9", "mean": -1.66, "tensor": [[-1.67, -0.4, -0.16], [-0.4, -1.9, -0.11], [-0.12, 0.04, -1.41]]}, {"site": "O10", "mean": -1.8, "tensor": [[-1.51, 0.46, -0.17], [0.41, -1.99, 0.24], [-0.23, 0.29, -1.9]]}, {"site": "O11", "mean": -1.89, "tensor": [[-2.34, 0.35, 0.25], [0.31, -1.64, -0.01], [0.23, -0.01, -1.69]]}, {"site": "O12", "mean": -1.54, "tensor": [[-1.3, 0.07, -0.29], [0.02, -1.08, -0.19], [-0.3, -0.12, -2.23]]}, {"site": "O13", "mean": -1.87, "tensor": [[-1.85, 0.03, 0.5], [0.01, -1.72, 0.21], [0.41, 0.21, -2.05]]}], "infrared_active_frequencies_cm-1": [53, 59, 62, 65, 68, 71, 78, 87, 87, 89, 96, 99, 106, 107, 111, 112, 118, 127, 134, 139, 144, 147, 148, 154, 164, 165, 168, 169, 174, 180, 182, 183, 187, 200, 208, 258, 262, 269, 270, 296, 297, 302, 305, 328, 332, 333, 336, 355, 357, 365, 370, 386, 389, 392, 396, 426, 426, 459, 465, 472, 473, 486, 486, 491, 492, 547, 553, 556, 558, 568, 569, 617, 618, 628, 635, 646, 646, 694, 698, 701, 705, 708, 710, 719, 720, 729, 730, 745, 747, 759, 764, 775, 775, 829, 830, 881, 882, 898, 901, 907, 916, 922, 928, 937, 938, 943, 944, 965, 975, 986, 991, 1004, 1020, 1023, 1041, 1042, 1053, 1054, 1067, 1075, 1083, 1087, 1099, 1112, 1118, 1207, 1211, 1262, 1263, 1300, 1308, 1318, 1321, 1385, 1405, 1413, 1418, 3051, 3067, 3425, 3431], "permittivity_that_each_adds": [0.01, 0.42, 0.0, 0.07, 0.11, 0.02, 0.23, 0.04, 0.3, 0.06, 0.0, 0.02, 0.08, 0.54, 0.26, 0.06, 0.05, 0.36, 0.01, 0.43, 0.01, 0.19, 0.11, 0.1, 0.44, 0.32, 0.02, 0.39, 0.03, 0.0, 0.05, 0.13, 0.1, 0.01, 0.0, 0.0, 0.01, 0.0, 0.01, 0.0, 0.01, 0.0, 0.0, 0.0, 0.0, 0.0, 0.0, 0.0, 0.01, 0.01, 0.0, 0.01, 0.01, 0.01, 0.0, 0.01, 0.0, 0.0, 0.0, 0.0, 0.0, 0.0, 0.0, 0.0, 0.0, 0.0, 0.0, 0.0, 0.01, 0.03, 0.0, 0.0, 0.0, 0.0, 0.0, 0.0, 0.0, 0.01, 0.0, 0.0, 0.0, 0.01, 0.0, 0.0, 0.01, 0.0, 0.0, 0.03, 0.0, 0.01, 0.02, 0.01, 0.01, 0.02, 0.01, 0.02, 0.0, 0.0, 0.1, 0.0, 0.0, 0.0, 0.01, 0.09, 0.04, 0.0, 0.09, 0.07, 0.0, 0.01, 0.07, 0.02, 0.14, 0.01, 0.01, 0.01, 0.0, 0.02, 0.0, 0.01, 0.0, 0.0, 0.0, 0.01, 0.01, 0.02, 0.03, 0.01, 0.0, 0.0, 0.0, 0.0, 0.0, 0.02, 0.01, 0.0, 0.02, 0.01, 0.0, 0.0, 0.0], "other_optical_frequencies_cm-1": [], "highest_polar_longitudinal_frequency_cm-1": 3437}, "structure": {"cell": {"a": 6.97, "b": 7.031, "c": 11.327, "beta": 90.2}, "sites": [["Ba", "2a", 0, 0.1451, 0], ["Ba", "2a", 0.2991, 0.2489, 0.673], ["Ba", "2a", 0.6217, 0.2318, 0.2899], ["H", "2a", 0.6217, 0.0653, 0.5855], ["H", "2a", 0.8641, 0.3762, 0.8223], ["B", "2a", 0.1699, 0.2573, 0.2894], ["B", "2a", 0.3118, 0.4958, 0.9304], ["B", "2a", 0.4893, 0.185, 0.9715], ["B", "2a", 0.6519, 0.4942, 0.0293], ["B", "2a", 0.8049, 0.2598, 0.6633], ["B", "2a", 0.9773, 0.3542, 0.4713], ["O", "2a", 0.0181, 0.2283, 0.3667], ["O", "2a", 0.1398, 0.4782, 0.5], ["O", "2a", 0.2106, 0.1375, 0.2011], ["O", "2a", 0.2852, 0.4189, 0.3098], ["O", "2a", 0.346, 0.2884, 0.9129], ["O", "2a", 0.4758, 0.4167, 0.4868], ["O", "2a", 0.494, 0.0041, 0.4645], ["O", "2a", 0.6261, 0.2838, 0.0374], ["O", "2a", 0.6713, 0.0932, 0.6664], ["O", "2a", 0.702, 0.4391, 0.6474], ["O", "2a", 0.8082, 0.4692, 0.4442], ["O", "2a", 0.9079, 0.2651, 0.7778], ["O", "2a", 0.9426, 0.2223, 0.5685]], "relaxed_in": "r²SCAN", "starting_structure": "a measured one from the Crystallography Open Database"}, "ground_state": {"method": "r²SCAN", "program": "dft", "energy_above_hull_meV_per_atom": 0, "magnetic_order": "none"}, "notes_on_the_results": {"notes": ["Of the 6.14 that the ions add to the mean permittivity, 0.54 comes from the vibration at 107 cm⁻¹ (kinetic energy 52% O and 39% Ba). The lowest vibration that adds 0.1 or more is at 59 cm⁻¹ (77% Ba and 21% O), and adds 0.42. The polar vibrations' mean frequency, weighted by what each adds and taken over inverse squares, is 115 cm⁻¹.", "The lowest optical vibration's kinetic energy is 77% Ba and 18% O, and the highest one's 94% H."], "on_the_method": {"known_error": "In our tests against measurements, in r²SCAN, electronic permittivities of main-group and closed-shell compounds were typically 4% too high (65 crystals), and static ones under 20 were 4% off (85, mostly measured at room temperature), but no tested crystal was molecular or hydrogen-bonded."}}, "run_times": {"this_property": ["r²SCAN DFPT Γ-point phonons, permittivity and Born charges with their ground state (48 atoms, 18 k-points, further k-points of its own for the field's response): 3.6 min on 16 vCPUs (Intel Xeon)."]}}